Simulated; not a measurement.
{"formula": "Cs4YbSn3Se9", "space_group": "R3", "property": "Mössbauer parameters", "of": {"nucleus": "119Sn"}, "method": {"name": "r²SCAN+rVV10", "program": "dft", "known_error": "In our tests its isomer shifts missed 27 measured ones by 0.12 mm/s on average, and its splittings were typically a quarter off, and too large for tin(II)."}, "notes": ["The parameters are for atoms at rest. Velocities are for the γ ray of 23.87 keV. The splitting has the sign of eQVzz, for the excited level's tabulated quadrupole moment Q of −132 mb (Stone, IAEA, INDC(NDS)-0833, 2021).", "The isomer shift is against CaSnO₃ or SnO₂, from the density at the nucleus by a straight line that is fitted to the measured shifts of 27 sites. How well it ranks similar crystals hasn't been tested.", "Spin–orbit coupling is left out, which can move the gradients at and beside Yb and Sn. In our tests it moved some heavy elements' by next to nothing, and Bi's in Bi₂Se₃ by over half.", "Where the asymmetry is near 1, the signs and Vzz's axis say little.", "The remaining notes are on the crystal's structure and ground state.", "r²SCAN binds trivalent Yb too weakly, by about 0.6 eV for each Yb atom beyond its usual error, and divalent YbCl₂ by 0.4, in our tests against measurement.", "r²SCAN puts ytterbium's filled 4f states too high, so the real gap may be much wider than r²SCAN's.", "The ground state's two gaps alone don't show whether spin–orbit coupling has inverted the bands.", "With spin–orbit coupling a gap in r²SCAN+rVV10 is usually too narrow, unless the bands are inverted, so it needn't be nearer the real one than the gap without."], "values": {"sites": {"Sn": {"isomer_shift_mm_per_s": 1.67, "quadrupole_splitting_mm_per_s": -0.85, "Vzz_1e21_V_per_m2": 9.19, "asymmetry": 0.88, "Vzz_axis": "at 81° to its shortest bond (to Se)"}}}, "structure": {"cell": {"a": 14.281, "c": 9.681}, "sites": [["Cs", "3a", 0, 0, 0], ["Cs", "9b", 0.0002, 0.4372, 0.3169], ["Yb", "3a", 0, 0, 0.4668], ["Sn", "9b", 0.0185, 0.5769, 0.9144], ["Se", "9b", 0.0369, 0.5966, 0.6499], ["Se", "9b", 0.0307, 0.1847, 0.3029], ["Se", "9b", 0.168, 0.1154, 0.6752]], "relaxed_in": "r²SCAN+rVV10", "starting_structure": "a guess, made by putting other elements into another crystal's structure, and relaxing or resizing it with learned potentials"}, "ground_state": {"method": "r²SCAN+rVV10", "program": "dft", "energy_above_hull_meV_per_atom": 0, "magnetic_order": "none"}, "notes_on_the_results": {"notes": ["By Löwdin's projections, Sn's valence shell holds 1.26 s and 2.06 p electrons, of which the p orbital along the axis of Vzz holds 0.66 electrons, and the two across it 0.70 each on average. These counts move charge from anions to cations, so they compare only between sites with like neighbours, and to about 0.03 electron. In our tests an imbalance of under 0.2 electron followed the gradient poorly. In a few test crystals an s electron was worth about +3.6 mm/s of shift, and a p electron −0.4."]}, "run_times": {"this_property": ["r²SCAN+rVV10 single point with electric field gradients (17 atoms, 80 k-points): 58 s on 16 vCPUs (Intel Xeon).", "r²SCAN+rVV10 single point (17 atoms, 80 k-points): 74 s on 16 vCPUs (Intel Xeon).", "Together these used 35 vCPU-minutes."]}}